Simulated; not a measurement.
{"formula": "MoSe4I", "space_group": "P-1", "property": "orbital make-up of the electronic states", "method": {"name": "r²SCAN+rVV10, with Löwdin's projections of the states", "program": "our DFT code", "known_error": "In our tests on 61 crystals, our DFT code and VASP agreed within 0.05 eV on a centre and 1 point on a share nine times in ten, but another choice of orbitals often changes a share by 10 to 60% of itself, and typically moves a centre by 0.1 eV, or by 0.3 for an early metal's d and 0.7 for a metal's p."}, "notes": ["Our DFT code projects the states on free atoms' orbitals, made orthogonal by Löwdin's method, and our own script averages over energy, so counts and shares are approximate.", "A shell's centre is the mean energy of the middle 80% of its filled states, over all its element's atoms, and its marks are the means around their 10% and 90% points. Its count includes its share of the bonds, so a formally empty shell has one too.", "Energies are from the valence-band top, and states are counted down to −17 eV. A shell may have gaps between its marks, so its centre is a mean and needn't be a level. Weight in a distant band can pull a mark far out, and the centre too.", "The shares of the highest filled and the lowest empty state are means over any states that are degenerate with them. Those within 0.3 eV can differ, since a flatter band nearby can outweigh that state.", "The rest of the states lies in shells that aren't named, such as most elements' outer s, or in no orbital, as between the atoms. Most metals' empty p shells aren't projected on, so their neighbours' counts and shares take in part of that weight.", "These states are calculated without spin–orbit coupling, which would split I 5p and Se 4p.", "The remaining notes are on the crystal's structure and ground state.", "The gap in r²SCAN+rVV10 is typically 20 to 30% too narrow, by our tests."], "values": {"filled_shells": {"Mo 4d": {"electrons_per_atom": 5.1, "centre_eV": null, "lower_mark_eV": null, "upper_mark_eV": -0.7}, "Se 4p": {"electrons_per_atom": 4.0, "centre_eV": -3.29, "lower_mark_eV": null, "upper_mark_eV": -0.9}, "I 5p": {"electrons_per_atom": 5.3, "centre_eV": -1.18, "lower_mark_eV": -3.5, "upper_mark_eV": -0.5}}, "shares_within_0.3_eV_of_the_valence_band_top_percent": {"Se 4p": 49, "I 5p": 33, "Mo 4d": 15, "the rest": 3}, "shares_within_0.3_eV_of_the_conduction_band_bottom_percent": {"Se 4p": 62, "Mo 4d": 31, "I 5p": 3, "the rest": 4}, "shares_of_the_highest_filled_state_percent": {"Se 4p": 45, "I 5p": 38, "Mo 4d": 14, "the rest": 3}, "shares_of_the_lowest_empty_state_percent": {"Mo 4d": 49, "Se 4p": 46, "the rest": 5}}, "structure": {"cell": {"a": 6.394, "b": 7.348, "c": 8.413, "alpha": 107.66, "beta": 111.81, "gamma": 100.11}, "sites": [["Mo", "2i", 0.2214, 0.0013, 0.0007], ["Se", "2i", 0.0782, 0.8805, 0.2075], ["Se", "2i", 0.13, 0.3181, 0.1384], ["Se", "2i", 0.3288, 0.8086, 0.7316], ["Se", "2i", 0.4416, 0.7319, 0.9936], ["I", "2i", 0.327, 0.2291, 0.5701]], "relaxed_in": "r²SCAN+rVV10", "starting_structure": "a calculated one from the Open Quantum Materials Database"}, "ground_state": {"method": "r²SCAN+rVV10", "program": "our DFT code", "energy_above_hull_meV_per_atom": 0, "magnetic_order": "none"}, "notes_on_the_results": {"notes": ["Part of Mo 4d lies far down, among the s bands, which pull its lower mark down to −8.0 eV, and can pull its centre too, which comes out at −2.84 eV, so neither is given as a value.", "Part of Se 4p lies far down, among the s bands, which pull its lower mark down to −6.0 eV, so that isn't given as a value."]}, "run_times": {"this_property": ["Our DFT code, r²SCAN+rVV10 single point with density of states (12 atoms, 80 k-points, 720-point k-mesh for the density of states): 2.0 min on 16 vCPUs (Intel Xeon)."]}}